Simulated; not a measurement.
{"material": "amorphous SiO₂/largely crystalline HfO₂ with an oxide layer of 50% Rb and 50% Sr, at 10.9×10¹⁴ cations/cm²", "family": "thinner and thicker dipole layers between amorphous silica and largely crystalline hafnia", "design": {"dopant": "Rb", "codopant": "Sr", "share": 50, "cations": 12}, "added_cations_1e14_per_cm2": {"Rb": 5.44, "Sr": 5.44}, "method": "Learned potentials made this structure. NEP89 quenched the two films, and PET-MAD relaxed them, and then, with every mass set to 25 u, melted the middle of the stack at 5000 K, held it at 3200 K for 4.5 ps, cooled it to 1400 K in 9 ps and then to 100 K, and relaxed it. r²SCAN at 500 eV (PAW, Γ point, dipole correction) then relaxed it for up to 12 steps, towards 0.12 eV/Å. Atoms tagged 0 stayed where the potentials put them, and those tagged 2 moved as one body. The undoped stacks' and crystalline oxides' values were calculated beforehand in the DFT code, with the same PAW files. A threshold shift is the vacuum step of a blank, which is the same stack with a layer of HfO₂, less this stack's. The blank's layer has as many cations as this one. What HSE06 adds to the blank is taken from a blank with eight. No cell was tested for whether bonds still join the silica to the hafnia.", "check_against_measurements": "At this dose the method failed its check. With La, Al and Y, mean shifts from the blank were 0.37 V off, where predicting no shift gives 0.29, though the three came out in the measured order. From the stack with no layer, which wasn't the check's zero, they were 0.20 V off. The measured values were interpolated or scaled from other doses, and the other elements and quantities are unchecked at this one. No measured shift was compared for Rb. Measured with Sr alone, in other stacks: the most negative of five caps of unknown dose (Kirsch et al., Applied Physics Letters, 2008), whose shifts were 0.25 to 0.6 V in size (Sivasubramani et al., VLSI Symposium 2007).", "limits": "There is no silicon channel, gate metal or fixed charge, and the layer was put at the interface by hand. The potentials have no explicit long-range electrostatics. PET-MAD's energies favour large dipoles more than r²SCAN's do, so it probably exaggerates differences between layers. The slab's free faces can set its gap. The melt's height is fixed by an assumed volume for each oxide, which the added thickness mostly repeats.", "note": "This is one small glass. Its step scatters from glass to glass by 0.6 to 1.2 V, depending on the layer, so only the mean of many is a prediction. A state's shares are as the DFT code divides it among the atoms, and another division would give other shares.", "zero_of_the_shifts": "The blank only adds HfO₂ to HfO₂, which should shift nothing, yet its vacuum step lies 0.41 ± 0.05 V from that of the stack with no layer, for an unknown cause. So the zero of these shifts is unsure by about that much, and those from the blank were mostly more negative than the measured ones.", "threshold_shift_of_all_cells_V": {"mean": -2.36, "standard_error": 0.113, "cells": 120, "mean_from_the_stack_with_no_layer": -1.944}, "r2SCAN": {"vacuum_step_hafnia_less_silica_eV": 0.38, "slab_gap_eV": 3.329, "highest_filled_state_shares": {"O": 0.94, "Si": 0.0, "Hf": 0.05, "Sr": 0.01, "Rb": 0.0}, "lowest_empty_state_shares": {"O": 0.61, "Si": 0.17, "Hf": 0.01, "Sr": 0.06, "Rb": 0.14}, "threshold_shift_V": -1.817, "largest_force_left_eV_per_angstrom": 0.092, "dopants": {"Rb": {"effective_coordination_number": 4.17, "oxygen_bond_angstrom": 2.842, "share_of_its_oxygens_on_Si": 0.36, "share_of_its_oxygens_on_Hf": 0.68}, "Sr": {"effective_coordination_number": 5.6, "oxygen_bond_angstrom": 2.543, "share_of_its_oxygens_on_Si": 0.29, "share_of_its_oxygens_on_Hf": 0.71}}, "Si_O_Si_bridges": 45, "oxygens_on_one_Si": 6, "O_O_bonds": 0}, "structure_from_the_learned_potentials": {"cell_angstrom": [10.5, 10.5, 30.0], "elements": "O O O O Si O Si O O O O O Si O O Si Si Si O Si Si O O O Si O Si O O Si O O O Si O O O O O Si Si O O Si O O O O O Si Si O O O O O O Si Si O Si O O O Si Si O O Si O O Si O Hf Hf O O O O O O O O O O O O Hf O O Hf Hf O O O Hf Hf O O Hf O Hf Hf O Hf Hf Hf Hf O O Hf O Hf O O O O O O O O O O Hf O O O O Hf Hf Hf Hf O O O O Hf O Hf O O Hf O O O Sr O O Sr Rb O O O Rb Sr Rb Sr O O Rb O Sr Rb Sr Rb", "tags": "010011110010000101000110111100010010000011101100100010111111000110101101212112222211122112221222111211121121112222121111211121222112122222212111111111111111111111111", "positions_angstrom": [[7.958, 3.794, 7.371], [6.038, 8.341, 9.733], [5.118, 6.359, 5.071], [9.864, 5.05, 5.82], [2.885, 9.802, 9.22], [0.67, 3.05, 9.535], [3.559, 2.15, 10.181], [5.454, 10.07, 11.522], [9.252, 0.925, 7.522], [0.346, 1.408, 5.389], [5.161, 1.739, 10.164], [6.62, 9.999, 7.385], [1.799, 3.466, 8.333], [5.679, 4.941, 7.16], [5.818, 0.955, 5.212], [1.526, 7.972, 11.068], [1.825, 1.175, 6.067], [5.85, 8.487, 11.344], [1.164, 7.209, 6.278], [4.845, 2.131, 5.762], [5.746, 4.946, 5.527], [6.362, 4.011, 9.425], [6.509, 3.618, 11.971], [1.703, 10.051, 6.072], [10.317, 2.1, 10.572], [4.719, 7.578, 12.087], [8.142, 6.887, 11.744], [6.849, 5.979, 11.356], [5.318, 7.782, 7.4], [0.31, 5.913, 6.852], [3.46, 8.271, 5.726], [3.216, 2.444, 11.693], [8.858, 8.914, 8.551], [5.643, 9.071, 8.334], [2.779, 8.954, 10.594], [2.117, 8.838, 8.151], [7.311, 4.863, 5.062], [4.976, 3.59, 5.01], [1.847, 2.175, 7.355], [2.095, 8.552, 6.552], [9.644, 7.581, 9.111], [0.799, 8.768, 12.225], [7.328, 0.36, 9.594], [9.296, 1.217, 5.893], [9.025, 6.543, 12.984], [3.223, 3.385, 9.127], [4.357, 10.012, 8.652], [9.771, 6.56, 7.877], [8.792, 6.943, 10.28], [6.4, 3.652, 7.844], [5.002, 7.804, 5.8], [8.697, 2.614, 5.316], [0.601, 7.745, 9.776], [8.28, 0.032, 5.343], [9.818, 0.638, 9.953], [7.299, 1.261, 12.006], [4.493, 5.142, 11.05], [8.773, 0.056, 8.827], [6.3, 0.779, 10.784], [2.284, 6.591, 11.532], [6.719, 10.214, 5.747], [3.318, 1.574, 5.489], [5.481, 2.404, 7.272], [0.487, 1.654, 11.968], [7.892, 2.799, 12.244], [8.514, 4.124, 5.874], [2.595, 0.836, 9.72], [6.064, 8.851, 5.123], [6.037, 4.696, 10.848], [7.341, 8.35, 12.024], [1.253, 4.799, 7.584], [3.787, 6.184, 12.115], [6.322, 2.424, 23.166], [9.307, 9.506, 20.735], [7.787, 2.422, 24.558], [5.639, 3.724, 21.332], [10.113, 1.163, 17.011], [1.069, 5.924, 23.169], [1.069, 9.429, 23.166], [1.072, 2.427, 23.176], [9.045, 9.437, 22.968], [3.833, 7.678, 24.925], [0.074, 0.479, 21.233], [3.042, 4.02, 20.852], [5.057, 7.988, 21.427], [6.639, 4.17, 24.988], [3.796, 9.438, 22.969], [6.212, 9.434, 20.725], [0.744, 10.163, 14.661], [3.831, 4.176, 24.935], [5.209, 7.672, 23.459], [7.792, 5.921, 24.557], [4.673, 3.502, 18.579], [1.394, 7.677, 24.978], [9.047, 2.425, 22.976], [5.203, 0.674, 23.458], [7.299, 7.674, 18.466], [2.585, 7.826, 19.524], [8.113, 9.529, 19.094], [10.453, 0.677, 23.46], [2.206, 0.752, 17.367], [8.901, 2.288, 15.676], [0.816, 7.301, 18.88], [6.644, 7.672, 24.984], [1.174, 3.793, 20.209], [6.66, 3.92, 18.551], [7.792, 9.426, 24.555], [4.253, 2.531, 20.354], [10.32, 7.654, 21.23], [10.473, 2.687, 19.112], [2.541, 5.924, 24.555], [6.319, 9.424, 23.169], [2.54, 2.426, 24.563], [9.079, 4.176, 24.932], [10.305, 4.52, 21.39], [1.387, 0.674, 24.987], [7.49, 3.296, 16.802], [8.319, 0.56, 15.078], [6.275, 5.89, 18.517], [2.38, 1.659, 19.941], [9.078, 0.674, 24.933], [7.71, 0.426, 21.281], [9.178, 6.704, 18.958], [8.854, 6.074, 20.849], [6.636, 0.674, 24.984], [6.576, 2.08, 19.489], [3.829, 0.677, 24.931], [1.391, 4.178, 24.99], [10.456, 7.677, 23.456], [7.4, 2.46, 21.224], [1.346, 1.222, 15.637], [10.455, 4.174, 23.464], [5.626, 8.818, 18.925], [9.046, 5.927, 22.972], [9.083, 7.678, 24.925], [3.799, 5.922, 22.972], [2.54, 9.429, 24.553], [3.796, 2.429, 22.977], [5.204, 4.171, 23.463], [0.264, 9.475, 19.106], [6.32, 5.92, 23.173], [0.792, 0.953, 18.819], [4.96, 0.613, 21.206], [7.954, 4.247, 20.224], [2.777, 1.831, 14.433], [2.431, 0.213, 12.567], [7.653, 7.762, 20.891], [0.921, 7.564, 16.986], [1.639, 3.58, 13.06], [0.868, 6.993, 14.32], [9.003, 3.013, 11.064], [1.347, 5.33, 19.026], [3.522, 5.487, 13.527], [2.594, 4.386, 16.869], [9.608, 9.31, 16.628], [3.496, 8.714, 17.076], [2.562, 9.705, 20.99], [0.276, 2.92, 15.131], [7.577, 8.024, 16.616], [6.32, 0.426, 17.256], [8.311, 3.044, 13.759], [4.152, 6.114, 20.285], [7.326, 5.853, 15.021], [9.37, 10.188, 12.964], [5.136, 2.981, 14.208]]}, "structure_after_r2SCAN": {"cell_angstrom": [10.5, 10.5, 30.0], "elements": "O O O O Si O Si O O O O O Si O O Si Si Si O Si Si O O O Si O Si O O Si O O O Si O O O O O Si Si O O Si O O O O O Si Si O O O O O O Si Si O Si O O O Si Si O O Si O O Si O Hf Hf O O O O O O O O O O O O Hf O O Hf Hf O O O Hf Hf O O Hf O Hf Hf O Hf Hf Hf Hf O O Hf O Hf O O O O O O O O O O Hf O O O O Hf Hf Hf Hf O O O O Hf O Hf O O Hf O O O Sr O O Sr Rb O O O Rb Sr Rb Sr O O Rb O Sr Rb Sr Rb", "tags": "010011110010000101000110111100010010000011101100100010111111000110101101212112222211122112221222111211121121112222121111211121222112122222212111111111111111111111111", "positions_angstrom": [[7.958, 3.794, 7.371], [6.05, 8.348, 9.723], [5.118, 6.359, 5.071], [9.864, 5.05, 5.82], [2.882, 9.808, 9.222], [0.662, 3.06, 9.504], [3.569, 2.137, 10.161], [5.47, 10.076, 11.506], [9.252, 0.925, 7.522], [0.346, 1.408, 5.389], [5.17, 1.731, 10.11], [6.62, 9.999, 7.385], [1.799, 3.466, 8.333], [5.679, 4.941, 7.16], [5.818, 0.955, 5.212], [1.512, 7.98, 11.06], [1.825, 1.175, 6.067], [5.858, 8.491, 11.336], [1.164, 7.209, 6.278], [4.845, 2.131, 5.762], [5.746, 4.946, 5.527], [6.347, 4.001, 9.419], [6.512, 3.673, 11.968], [1.703, 10.051, 6.072], [10.31, 2.118, 10.546], [4.715, 7.596, 12.074], [8.116, 6.874, 11.719], [6.798, 6.031, 11.265], [5.318, 7.782, 7.4], [0.31, 5.913, 6.852], [3.46, 8.271, 5.726], [3.243, 2.417, 11.672], [8.858, 8.914, 8.551], [5.643, 9.071, 8.334], [2.76, 8.974, 10.597], [2.117, 8.838, 8.151], [7.311, 4.863, 5.062], [4.976, 3.59, 5.01], [1.847, 2.175, 7.355], [2.095, 8.552, 6.552], [9.646, 7.582, 9.109], [0.749, 8.763, 12.197], [7.346, 0.36, 9.591], [9.296, 1.217, 5.893], [8.982, 6.452, 12.939], [3.227, 3.382, 9.112], [4.357, 10.012, 8.652], [9.771, 6.56, 7.877], [8.798, 6.947, 10.272], [6.4, 3.652, 7.844], [5.002, 7.804, 5.8], [8.697, 2.614, 5.316], [0.613, 7.731, 9.75], [8.28, 0.032, 5.343], [9.853, 0.634, 9.934], [7.272, 1.31, 11.987], [4.463, 5.16, 11.013], [8.787, 0.055, 8.835], [6.303, 0.791, 10.768], [2.286, 6.611, 11.522], [6.719, 10.214, 5.747], [3.318, 1.574, 5.489], [5.481, 2.404, 7.272], [0.482, 1.711, 11.942], [7.903, 2.842, 12.188], [8.514, 4.124, 5.874], [2.591, 0.846, 9.68], [6.064, 8.851, 5.123], [6.008, 4.712, 10.829], [7.346, 8.348, 12.016], [1.253, 4.799, 7.584], [3.789, 6.201, 12.099], [6.413, 2.49, 22.952], [9.376, 9.517, 20.518], [7.878, 2.487, 24.344], [5.722, 3.787, 21.11], [10.14, 1.211, 16.916], [1.16, 5.99, 22.955], [1.16, 9.494, 22.951], [1.163, 2.493, 22.961], [9.136, 9.503, 22.754], [3.924, 7.744, 24.71], [0.16, 0.533, 20.952], [3.099, 4.102, 20.699], [5.124, 8.055, 21.21], [6.73, 4.235, 24.774], [3.887, 9.504, 22.755], [6.287, 9.491, 20.529], [0.791, 10.242, 14.567], [3.922, 4.242, 24.721], [5.3, 7.738, 23.245], [7.883, 5.987, 24.343], [4.721, 3.533, 18.413], [1.485, 7.742, 24.763], [9.138, 2.491, 22.762], [5.294, 0.74, 23.244], [7.363, 7.707, 18.268], [2.673, 7.823, 19.325], [8.226, 9.561, 18.84], [10.544, 0.743, 23.246], [2.224, 0.702, 17.316], [8.98, 2.357, 15.615], [0.889, 7.33, 18.704], [6.736, 7.738, 24.77], [1.259, 3.871, 19.989], [6.702, 3.969, 18.403], [7.883, 9.492, 24.34], [4.284, 2.598, 20.223], [10.407, 7.685, 21.021], [10.51, 2.752, 18.961], [2.632, 5.99, 24.34], [6.41, 9.489, 22.955], [2.631, 2.491, 24.349], [9.17, 4.242, 24.717], [10.406, 4.615, 21.163], [1.479, 0.74, 24.773], [7.527, 3.374, 16.64], [8.337, 0.655, 14.989], [6.31, 5.944, 18.338], [2.44, 1.729, 19.795], [9.17, 0.739, 24.719], [7.817, 0.464, 21.06], [9.237, 6.742, 18.756], [8.929, 6.112, 20.661], [6.727, 0.74, 24.769], [6.705, 2.128, 19.279], [3.921, 0.743, 24.717], [1.482, 4.244, 24.775], [10.548, 7.743, 23.242], [7.496, 2.494, 21.024], [1.388, 1.258, 15.621], [10.546, 4.239, 23.249], [5.71, 8.886, 18.725], [9.137, 5.993, 22.758], [9.175, 7.744, 24.711], [3.89, 5.988, 22.758], [2.632, 9.495, 24.339], [3.888, 2.495, 22.763], [5.295, 4.236, 23.249], [0.338, 9.452, 18.934], [6.411, 5.986, 22.958], [0.809, 0.996, 18.79], [5.057, 0.686, 21.005], [8.022, 4.307, 20.057], [2.836, 1.847, 14.416], [2.378, 0.226, 12.588], [7.739, 7.844, 20.682], [1.004, 7.621, 16.818], [1.719, 3.589, 13.08], [0.807, 6.937, 14.272], [8.962, 3.004, 10.953], [1.434, 5.352, 18.758], [3.553, 5.509, 13.513], [2.768, 4.555, 16.612], [9.665, 9.351, 16.574], [3.564, 8.774, 16.923], [2.694, 9.702, 20.764], [0.362, 2.99, 15.088], [7.636, 8.039, 16.416], [6.396, 0.471, 17.112], [8.402, 3.09, 13.667], [4.249, 6.155, 20.109], [7.221, 5.853, 14.93], [9.361, 10.246, 12.976], [5.307, 2.739, 14.268]]}, "run_times": ["melt and quench of 2 cells with the learned potential PET-MAD, 64 runs (165 atoms): 2,137 to 5,387 s each on 4 vCPUs (AMD EPYC, Intel Xeon).", "r²SCAN relaxation, 121 runs (165 atoms): 129 to 1,321 s each on 16 vCPUs (AMD EPYC, Intel Xeon).", "HSE06 single point, 4 runs (165 atoms): 450 to 978 s each on 16 vCPUs (AMD EPYC, Intel Xeon)."]}